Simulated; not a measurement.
{"formula": "Ta2Se3S", "space_group": "P-6m2", "property": "magnetic ground state among collinear orders", "method": {"name": "r²SCAN+rVV10", "program": "dft", "known_error": "On metals with no moment on V to Ni or in an f shell in our tests, it told rightly whether a magnet has a net moment or is an antiferromagnet in 4 of 7, gave moments to 7 of 18 that have no magnetic order, and made weak magnets' moments several times too large. Its competing phases and elements may have used any of our builds. Put on one zero, their energies agreed within 0.13 meV per atom in nine of ten, but about one magnetic run in fifty ended in another state."}, "notes": ["The moments are spins alone, and a site's is that within a sphere whose radius is about 0.4 of its atom's shortest bond.", "A label such as Ta1 counts that element's sites, in the structure's order.", "The values with spin–orbit coupling rest on a further run, with no atom moved and the spins started along c. All the others leave it out.", "The magnetic orders were compared without spin–orbit coupling, which is strong on Ta, and can change which is lowest.", "r²SCAN+rVV10 can give a metal moments that are too large, or that the real one lacks, and can choose the wrong order."], "caution": "Some of these results are doubtful; see the notes after them.", "values": {"magnetic_order": "ferromagnetic", "kind_of_order_is_decided_in_this_method": false, "net_moment_μB_per_formula_unit": 1.52, "magnetisation_T": 0.14, "site_moments_μB": {"Ta1": 0.32, "Ta2": 0.39, "Ta3": 0.39}, "spin_polarisation_at_fermi_level_percent": -35, "with_spin_orbit": {"sizes_of_spin_moments_μB": {"Ta": 0.33}, "net_spin_moment_μB_per_formula_unit": 1.33}, "without_it_on_the_same_k_points": {"sizes_of_spin_moments_μB": {"Ta": 0.38}, "net_spin_moment_μB_per_formula_unit": 1.56}, "list_of_orders": [{"order": "parallel spins", "energy_meV_per_magnetic_atom": 0}, {"order": "spins opposed in none of the Ta1–Ta3 pairs at 6.61 Å and all of the Ta2–Ta3 pairs at 6.83 Å", "energy_meV_per_magnetic_atom": 2.0}, {"order": "spins opposed in half of the Ta1–Ta3 pairs at 6.61 Å and half of the Ta2–Ta3 pairs at 6.83 Å", "energy_meV_per_magnetic_atom": 2.2}]}, "structure": {"cell": {"a": 3.42, "c": 25.694}, "sites": [["Ta", "1a", 0, 0, 0], ["Ta", "1b", 0, 0, 0.5], ["Ta", "2h", "1/3", "2/3", 0.2457], ["Se", "2g", 0, 0, 0.1805], ["Se", "2g", 0, 0, 0.311], ["Se", "2h", "1/3", "2/3", 0.4348], ["S", "2h", "1/3", "2/3", 0.0595]], "relaxed_in": "r²SCAN+rVV10", "starting_structure": "a calculated one from the Alexandria database"}, "ground_state": {"method": "r²SCAN+rVV10", "program": "dft", "energy_above_hull_meV_per_atom": 10}, "notes_on_the_results": {"notes": ["By their coarse meshes of k-points, the list's energies can be several meV off.", "The polarisation is averaged over about 0.1 eV, and is negative since it favours the minority spin.", "The crystal's relaxation began in space group P3m1 with 12 atoms in the primitive cell, and ended within 0.03 Å of the higher symmetry of space group P-6m2.", "The magnetic order is undecided, since the lowest states are too close to rank with confidence. One of them has a net moment of 0.7 μB per formula unit, and the values are for another.", "This is the lowest state found from 16 collinear starts. The list's distances and energies, per Ta, are from rougher runs with fewer k-points, on the structure relaxed from parallel spins. With the two compared states relaxed and with the full k-points, the best other state lies 1.7 meV per Ta higher. The list leaves out further states, from +2.2 up.", "It isn't a half-metal: the minority spin has a gap of 0.18 eV, but the Fermi level lies 0.29 eV above it."]}}